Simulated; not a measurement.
{"material": "TaRu on Si(001)", "family": "metallic compounds on silicon and germanium", "design": {"semiconductor": "Si", "face": "(001)", "contact": "TaRu"}, "name": "TaRu on Si(001)", "semiconductor": "Si", "semiconductor_face": "(001)", "contact": "TaRu", "contact_structure": "relaxed from COD 1523017", "contact_space_group": "P4/mmm", "spin": "none, so any magnetic order is left out", "terminating_element": null, "segregated_element": null, "method": "Periodic cells of alternating semiconductor and contact, each with two interfaces and its own orientation of the contact, which takes the strain. The learned potential PET-MAD chose each cell's endings and arrangement. Our DFT code then relaxed all but the semiconductor's middle in r²SCAN (PAW, 480 eV). A barrier joins r²SCAN's Fermi level to the bulk's HSE06 band edges through the electrostatic potential in that middle, with spin–orbit coupling in the valence edge. It and the interface energy are means of the cell's two interfaces. The interface energy is against the bulk semiconductor and the strained contact, whose strain energy is the learned potential's, at the chemical potentials given, which are in the middle of any range that is left free, and against the pure element for any added atoms. That with no reservoir has each cell at the potentials that favour it least, of those that the two crystals allow. A relaxation has settled once its forces are under 0.12 eV/Å and the next step promises under 0.03 eV, or once they are under 0.35 eV/Å and two steps have gained under 0.03 eV.", "check_against_measurements": {"summary": "This method failed its comparison with measurements on such contacts. Against published barriers of 12 compound contacts on Si and Ge, half of them sputtered nitrides and most with one reading, it was 0.30 eV off (root mean square). The difference between two contacts was 0.36 eV off, which is worse than the 0.26 eV of predicting none, and had the right sign in only 7 of 18 pairs that differ by 0.2 eV or more. Three of the nitrides, including the worst miss, had an amorphous layer at the interface, which the calculation lacks, but it fails without them too. SiGe and interface energies are unchecked. So these values are this method's, and aren't known to be a real contact's.", "properties": {}}, "notes": ["every interface is clean and at 0 K; the search lets the outer 3 to 4 Å of each crystal mix, which for a reactive metal can take up most or all of the contact, as that may be only 11 Å thick", "the search is short and can miss the lowest arrangement, and the barriers have no image lowering or band bending", "the k-mesh is shifted to leave out the zone's centre, so states at a band's very edge aren't sampled; a negative barrier means that the Fermi level lies in the band, and its size is rough", "VASP supplied the band edges' small steps from the k-mesh to the true extrema, and the spin–orbit shift"], "caution": "Some of these results are doubtful; see the notes after them.", "electron_barrier_eV": 0.55, "hole_barrier_eV": 0.57, "hse06_band_gap_eV": 1.12, "interface_energy_J_per_m2": -0.08, "interface_energy_with_no_reservoir_J_per_m2": 0.34, "values_are": "means over the cells", "cells_without_a_result": 0, "barrier_standard_error_eV": 0.14, "barrier_standard_error_is": "from the 0.14 eV by which such a contact's cells usually scatter", "chemical_potentials_against_the_elements_eV": {"Si": 0.0, "Ta": -0.35, "Ru": -0.35}, "cells": [{"contact_face": "(001)", "contact_strains_percent": [-0.2, -0.2], "area_angstrom2": 74.0, "formula": "Ru43Si86Ta32", "electron_barrier_eV": 0.55, "hole_barrier_eV": 0.57, "interface_energy_J_per_m2": -0.08, "rough_electron_barriers_at_the_semiconductors_upper_and_lower_faces_from_the_field_in_its_middle_eV": [0.43, 0.66], "depth_of_the_deepest_atom_whose_bonding_differs_from_the_bulks_angstrom": 4.1, "k_mesh": [4, 4, 1], "largest_force_eV_per_angstrom": 0.112, "relaxation_settled": true, "thickest_mixed_layer_angstrom": 1.3, "contact_atoms": 75, "contact_atoms_over_3.6_angstrom_from_the_semiconductors": 42, "structure_from_the_learned_potential": {"lattice_angstrom": [[3.846, 7.693, 0.0], [-7.693, 3.846, 0.0], [-0.417, -2.918, 38.087]], "species": ["Ta", "Ta", "Ta", "Ta", "Ta", "Ta", "Ta", "Ta", "Ru", "Ru", "Ru", "Ru", "Ru", "Ru", "Ru", "Ru", "Si", "Si", "Si", "Si", "Si", "Si", "Si", "Ru", "Ru", "Si", "Si", "Si", "Si", "Si", "Si", "Si", "Si", "Si", "Si", "Si", "Si", "Si", "Si", "Si", "Si", "Si", "Si", "Si", "Si", "Si", "Si", "Si", "Si", "Si", "Si", "Si", "Si", "Si", "Si", "Si", "Si", "Si", "Si", "Si", "Si", "Si", "Si", "Si", "Si", "Si", "Si", "Si", "Si", "Si", "Si", "Si", "Si", "Si", "Si", "Si", "Si", "Si", "Si", "Si", "Si", "Si", "Si", "Si", "Si", "Si", "Si", "Si", "Si", "Si", "Si", "Si", "Si", "Si", "Si", "Si", "Si", "Ru", "Si", "Si", "Si", "Si", "Si", "Si", "Si", "Ru", "Ru", "Ru", "Ru", "Ru", "Ru", "Ru", "Ru", "Ta", "Ta", "Ta", "Ta", "Ta", "Ta", "Ta", "Ta", "Ru", "Ru", "Ru", "Ru", "Ru", "Ru", "Ru", "Ru", "Ta", "Ta", "Ta", "Ta", "Ta", "Ta", "Ta", "Ta", "Ru", "Ru", "Ru", "Ru", "Ru", "Ru", "Ru", "Ru", "Ta", "Ta", "Ta", "Ta", "Ta", "Ta", "Ta", "Ta", "Ru", "Ru", "Ru", "Ru", "Ru", "Ru", "Ru", "Ru"], "cartesian_positions_angstrom": [[-0.462, 5.412, -13.946], [2.626, 6.437, -13.985], [-2.392, 1.568, -13.98], [-4.319, 7.312, -13.944], [0.579, 2.281, -13.932], [-1.478, 8.534, -13.964], [-6.222, 3.508, -13.953], [-3.608, 4.371, -13.896], [1.458, 4.44, -12.474], [-2.402, 6.351, -12.425], [-3.308, 9.254, -12.165], [-1.42, 3.46, -12.352], [0.509, 7.344, -12.315], [-0.444, 0.542, -12.04], [-4.298, 2.56, -11.949], [-5.34, 5.428, -11.658], [2.298, 6.202, -11.013], [-2.326, 1.523, -11.093], [-3.178, 4.491, -10.974], [-6.291, 3.385, -10.825], [-0.393, 5.474, -10.907], [-4.046, 7.399, -10.874], [-0.06, 2.446, -10.575], [-1.79, 7.61, -10.006], [1.591, 3.84, -9.807], [-0.332, 9.456, -9.618], [-5.126, 5.634, -9.021], [-2.662, 5.618, -8.92], [-2.758, 9.66, -8.895], [-1.98, 1.957, -8.711], [2.544, 5.857, -8.682], [-5.743, 3.799, -7.567], [-1.92, 7.636, -7.613], [-1.952, 3.921, -7.446], [-5.782, 7.683, -7.474], [1.963, 7.719, -7.419], [-0.029, 7.682, -6.153], [-3.872, 3.824, -6.11], [-3.824, 7.676, -6.166], [-7.638, 3.878, -6.11], [-0.009, 3.867, -6.118], [0.0, 9.616, -4.76], [-3.846, 5.77, -4.76], [-3.846, 9.616, -4.76], [0.0, 1.923, -4.76], [0.0, 5.77, -4.76], [1.923, 5.77, -3.4], [-1.923, 1.923, -3.4], [-1.923, 5.77, -3.4], [-1.923, 9.616, -3.4], [-5.77, 5.77, -3.4], [1.923, 7.693, -2.04], [-1.923, 3.846, -2.04], [-1.923, 7.693, -2.04], [-5.77, 3.846, -2.04], [-5.77, 7.693, -2.04], [-3.846, 7.693, -0.68], [-7.693, 3.846, -0.68], [0.0, 3.846, -0.68], [0.0, 7.693, -0.68], [-3.846, 3.846, -0.68], [-3.846, 9.616, 0.68], [0.0, 1.923, 0.68], [0.0, 5.77, 0.68], [0.0, 9.616, 0.68], [-3.846, 5.77, 0.68], [-1.923, 5.77, 2.04], [-1.923, 9.616, 2.04], [-5.77, 5.77, 2.04], [1.923, 5.77, 2.04], [-1.923, 1.923, 2.04], [-1.923, 7.693, 3.4], [-5.77, 3.846, 3.4], [-5.77, 7.693, 3.4], [1.923, 7.693, 3.4], [-1.923, 3.846, 3.4], [0.0, 3.846, 4.76], [0.0, 7.693, 4.76], [-3.846, 3.846, 4.76], [-3.846, 7.693, 4.76], [-3.846, 11.539, 4.76], [0.013, 5.779, 6.165], [0.011, 9.609, 6.115], [-3.829, 5.718, 6.148], [-3.815, 9.631, 6.107], [-0.068, 1.946, 6.11], [-5.835, 5.686, 7.396], [1.984, 5.83, 7.506], [-1.959, 2.014, 7.543], [-1.885, 9.561, 7.527], [-1.906, 5.721, 7.59], [-5.341, 7.627, 8.566], [-2.988, 7.698, 8.683], [-5.953, 3.823, 8.833], [1.864, 7.754, 8.915], [-0.487, 7.88, 8.977], [-2.007, 3.758, 9.169], [-1.672, 6.066, 9.95], [-3.601, 11.044, 10.666], [-0.702, 2.558, 10.65], [-4.682, 4.424, 10.726], [0.684, 6.322, 10.76], [-0.133, 9.267, 10.826], [-5.622, 7.392, 10.848], [-2.789, 8.194, 10.977], [2.041, 8.213, 11.501], [-2.754, 3.445, 11.634], [-6.643, 5.385, 11.866], [-4.724, 9.265, 12.133], [-1.862, 10.205, 12.214], [0.086, 4.423, 11.981], [-3.835, 6.314, 12.199], [-0.882, 7.34, 12.331], [-0.91, 2.47, 13.758], [0.338, 9.33, 13.748], [-3.88, 11.402, 13.764], [-1.804, 5.125, 13.781], [-4.733, 4.41, 13.785], [1.057, 6.374, 13.784], [-5.93, 7.228, 13.816], [-2.852, 8.273, 13.83], [-4.755, 9.236, 15.294], [-3.779, 6.33, 15.301], [-0.887, 7.307, 15.309], [0.065, 4.437, 15.698], [-6.656, 5.371, 15.696], [-1.858, 10.197, 15.279], [-2.826, 3.463, 15.688], [1.988, 8.26, 15.674], [-5.448, 7.387, 17.239], [-4.741, 4.415, 17.234], [-1.943, 5.641, 17.236], [-0.895, 2.498, 17.225], [-3.687, 10.897, 17.234], [-2.816, 8.269, 17.241], [-0.194, 9.145, 17.229], [1.026, 6.35, 17.231], [-4.748, 9.232, 19.164], [-3.785, 6.331, 19.173], [-0.884, 7.301, 19.172], [0.073, 4.428, 18.746], [-6.655, 5.378, 18.745], [-1.85, 10.199, 19.179], [-2.824, 3.461, 18.746], [1.987, 8.259, 18.742], [-5.956, 7.22, 20.676], [-4.735, 4.41, 20.694], [-1.766, 5.124, 20.682], [-0.895, 2.492, 20.682], [-3.868, 11.407, 20.684], [-2.813, 8.268, 20.689], [0.332, 9.307, 20.69], [1.034, 6.347, 20.68], [-4.745, 9.24, 22.214], [-3.774, 6.33, 22.215], [-0.881, 7.301, 22.224], [0.067, 4.426, 22.635], [-6.656, 5.372, 22.592], [-1.848, 10.193, 22.255], [-2.817, 3.461, 22.617], [1.992, 8.267, 22.66]]}, "structure_relaxed_in_r2scan": {"lattice_angstrom": [[3.846, 7.693, 0.0], [-7.693, 3.846, 0.0], [-0.322, -2.76, 37.836]], "species": ["Ta", "Ta", "Ta", "Ta", "Ta", "Ta", "Ta", "Ta", "Ru", "Ru", "Ru", "Ru", "Ru", "Ru", "Ru", "Ru", "Si", "Si", "Si", "Si", "Si", "Si", "Si", "Ru", "Ru", "Si", "Si", "Si", "Si", "Si", "Si", "Si", "Si", "Si", "Si", "Si", "Si", "Si", "Si", "Si", "Si", "Si", "Si", "Si", "Si", "Si", "Si", "Si", "Si", "Si", "Si", "Si", "Si", "Si", "Si", "Si", "Si", "Si", "Si", "Si", "Si", "Si", "Si", "Si", "Si", "Si", "Si", "Si", "Si", "Si", "Si", "Si", "Si", "Si", "Si", "Si", "Si", "Si", "Si", "Si", "Si", "Si", "Si", "Si", "Si", "Si", "Si", "Si", "Si", "Si", "Si", "Si", "Si", "Si", "Si", "Si", "Si", "Ru", "Si", "Si", "Si", "Si", "Si", "Si", "Si", "Ru", "Ru", "Ru", "Ru", "Ru", "Ru", "Ru", "Ru", "Ta", "Ta", "Ta", "Ta", "Ta", "Ta", "Ta", "Ta", "Ru", "Ru", "Ru", "Ru", "Ru", "Ru", "Ru", "Ru", "Ta", "Ta", "Ta", "Ta", "Ta", "Ta", "Ta", "Ta", "Ru", "Ru", "Ru", "Ru", "Ru", "Ru", "Ru", "Ru", "Ta", "Ta", "Ta", "Ta", "Ta", "Ta", "Ta", "Ta", "Ru", "Ru", "Ru", "Ru", "Ru", "Ru", "Ru", "Ru"], "cartesian_positions_angstrom": [[-0.668, 5.282, -13.857], [2.311, 6.296, -13.947], [-2.606, 1.5, -13.92], [-4.491, 7.11, -13.871], [0.381, 2.277, -13.874], [-1.57, 8.318, -13.896], [-6.3, 3.452, -13.871], [-3.677, 4.278, -13.787], [1.279, 4.312, -12.381], [-2.547, 6.25, -12.26], [-3.56, 9.159, -12.345], [-1.579, 3.35, -12.209], [0.327, 7.165, -12.189], [-0.652, 0.454, -12.133], [-4.457, 2.408, -11.931], [-5.502, 5.311, -11.601], [2.198, 6.104, -10.969], [-2.513, 1.335, -11.024], [-3.381, 4.352, -10.85], [-6.536, 3.221, -10.863], [-0.53, 5.264, -10.786], [-4.154, 7.422, -10.816], [-0.152, 2.274, -10.54], [-1.861, 7.688, -9.956], [1.5, 3.702, -9.715], [-0.366, 9.621, -9.465], [-5.118, 5.57, -9.005], [-2.672, 5.664, -8.879], [-2.883, 9.634, -8.83], [-1.882, 1.938, -8.74], [2.439, 5.838, -8.643], [-5.71, 3.74, -7.566], [-1.944, 7.658, -7.57], [-1.926, 3.917, -7.467], [-5.805, 7.704, -7.414], [1.942, 7.729, -7.39], [-0.036, 7.689, -6.144], [-3.845, 3.817, -6.117], [-3.839, 7.665, -6.154], [-7.627, 3.871, -6.123], [-0.03, 3.878, -6.098], [0.0, 9.616, -4.76], [-3.846, 5.77, -4.76], [-3.846, 9.616, -4.76], [0.0, 1.923, -4.76], [0.0, 5.77, -4.76], [1.923, 5.77, -3.4], [-1.923, 1.923, -3.4], [-1.923, 5.77, -3.4], [-1.923, 9.616, -3.4], [-5.77, 5.77, -3.4], [1.923, 7.693, -2.04], [-1.923, 3.846, -2.04], [-1.923, 7.693, -2.04], [-5.77, 3.846, -2.04], [-5.77, 7.693, -2.04], [-3.846, 7.693, -0.68], [-7.693, 3.846, -0.68], [0.0, 3.846, -0.68], [0.0, 7.693, -0.68], [-3.846, 3.846, -0.68], [-3.846, 9.616, 0.68], [0.0, 1.923, 0.68], [0.0, 5.77, 0.68], [0.0, 9.616, 0.68], [-3.846, 5.77, 0.68], [-1.923, 5.77, 2.04], [-1.923, 9.616, 2.04], [-5.77, 5.77, 2.04], [1.923, 5.77, 2.04], [-1.923, 1.923, 2.04], [-1.923, 7.693, 3.4], [-5.77, 3.846, 3.4], [-5.77, 7.693, 3.4], [1.923, 7.693, 3.4], [-1.923, 3.846, 3.4], [0.0, 3.846, 4.76], [0.0, 7.693, 4.76], [-3.846, 3.846, 4.76], [-3.846, 7.693, 4.76], [-3.846, 11.539, 4.76], [0.008, 5.789, 6.162], [0.012, 9.604, 6.138], [-3.828, 5.723, 6.135], [-3.805, 9.628, 6.1], [-0.076, 1.951, 6.096], [-5.839, 5.694, 7.373], [1.992, 5.825, 7.485], [-1.942, 2.011, 7.562], [-1.899, 9.557, 7.554], [-1.912, 5.712, 7.586], [-5.35, 7.629, 8.553], [-2.975, 7.683, 8.644], [-5.944, 3.851, 8.838], [1.974, 7.733, 8.919], [-0.39, 7.798, 8.992], [-1.99, 3.746, 9.208], [-1.653, 6.018, 9.929], [-3.67, 11.069, 10.608], [-0.688, 2.569, 10.694], [-4.688, 4.518, 10.697], [0.732, 6.263, 10.798], [-0.158, 9.274, 10.808], [-5.694, 7.4, 10.822], [-2.858, 8.228, 10.906], [2.003, 8.244, 11.539], [-2.802, 3.457, 11.641], [-6.642, 5.388, 11.908], [-4.774, 9.291, 12.033], [-1.93, 10.212, 12.089], [0.054, 4.442, 12.09], [-3.862, 6.37, 12.149], [-0.951, 7.344, 12.241], [-1.002, 2.468, 13.705], [0.219, 9.334, 13.712], [-3.931, 11.365, 13.731], [-1.913, 5.23, 13.785], [-4.776, 4.397, 13.759], [1.002, 6.441, 13.8], [-5.875, 7.27, 13.806], [-2.881, 8.331, 13.789], [-4.796, 9.273, 15.283], [-3.84, 6.368, 15.285], [-0.961, 7.341, 15.281], [0.014, 4.486, 15.503], [-6.715, 5.412, 15.523], [-1.907, 10.23, 15.268], [-2.88, 3.499, 15.559], [1.928, 8.307, 15.568], [-5.547, 7.397, 17.171], [-4.805, 4.457, 17.161], [-1.996, 5.63, 17.159], [-0.935, 2.553, 17.105], [-3.765, 10.997, 17.151], [-2.87, 8.312, 17.169], [-0.19, 9.206, 17.159], [0.962, 6.374, 17.161], [-4.8, 9.263, 19.048], [-3.84, 6.383, 19.09], [-0.954, 7.347, 19.048], [0.008, 4.464, 18.681], [-6.733, 5.43, 18.662], [-1.918, 10.226, 19.072], [-2.868, 3.487, 18.664], [1.941, 8.31, 18.641], [-5.958, 7.271, 20.557], [-4.8, 4.456, 20.599], [-1.859, 5.231, 20.559], [-0.966, 2.526, 20.556], [-3.904, 11.389, 20.568], [-2.891, 8.306, 20.613], [0.203, 9.326, 20.572], [0.983, 6.39, 20.565], [-4.81, 9.276, 22.198], [-3.84, 6.37, 22.263], [-0.952, 7.352, 22.132], [-0.009, 4.463, 22.415], [-6.728, 5.414, 22.427], [-1.911, 10.23, 22.17], [-2.885, 3.506, 22.425], [1.926, 8.317, 22.433]]}}], "notes_on_the_results": {"notes": ["a negative interface energy may mean that the two crystals gain by reacting, or may come from where a free chemical potential was put in its range. The barrier is that of the arrangements found, and another search could give a different one", "the search could add or remove atoms at the chemical potentials given, as if from a reservoir, and the interface energy includes what that gained; had the two crystals been their only source, with pure elements left over, the same cells would give 0.34 J/m², or less if those elements reacted in turn", "the learned potential has this contact's own cell up to 4% from r²SCAN's, so its choice of cells, and the strain energy that the interface energy rests on, are less sure"]}, "run_times": ["structure search with the learned potential PET-MAD, 2 runs (161 to 165 atoms): 617 to 854 s each on 16 vCPUs (AMD EPYC, Intel Xeon).", "r²SCAN relaxation in our DFT code (161 atoms): 573 s on 16 vCPUs (AMD EPYC).", "r²SCAN single point in our DFT code (161 atoms): 777 s on 16 vCPUs (AMD EPYC)."]}